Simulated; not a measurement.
{"formula": "Rh2Cu5", "space_group": "C2/c", "property": "relaxed structure and formation energy", "method": {"name": "r²SCAN", "program": "dft", "known_error": "On alloys and other crystals with few anions or none in our tests, it missed measured formation enthalpies by 0.05 eV per atom and volumes by 1.5% on average. Its competing phases and elements may have used any of our builds. Put on one zero, their energies agreed within 0.13 meV per atom in nine of ten, but about one magnetic run in fifty ended in another state."}, "notes": ["A learned potential took the relaxation's first steps, and DFT finished it. No distortion of lower symmetry was looked for, except any that an order of spins or orbitals brings, so the crystal may be unstable against one.", "The hull is built from a list of measured and predicted phases of these elements, in the same method. Most of those were relaxed by a learned potential and then loosely by DFT, which in a few left the potential's cell as it was.", "In our tests the cohesive energies of 22 transition metals missed by 0.4 eV per atom on average, and a compound carries its elements' errors in proportion.", "The states at the Fermi level are averaged over about 0.1 eV.", "A label such as Cu1 counts that element's sites, in the structure's order.", "The formation energy is relative to fcc Rh and fcc Cu.", "Our list of phases has no other structure of this formula, so none was compared."], "values": {"formation_energy_eV_per_atom": 0.061, "energy_above_hull_meV_per_atom": 61, "cohesive_energy_eV_per_atom": 4.28, "band_gap_eV": 0.0, "states_at_fermi_level_per_eV_per_atom": 0.84, "unenhanced_sommerfeld_coefficient_mJ_per_K2_per_mol_of_atoms": 1.98, "density_g_per_cm3": 10.14, "volume_Å3_per_atom": 12.25, "magnetic_order": "none", "dimensions_of_bonding": 3, "is_polar": false, "nearest_neighbours_Å": {"Cu–Cu": 2.49, "Rh–Cu": 2.55}, "neighbours": {"Rh": "10 Cu at 2.55 to 2.64 Å and 2 Rh at 2.60 and 2.64 Å [anticuboctahedron]", "Cu1": "6 Rh (2 at 2.56, 2 at 2.59 and 2 at 2.62 Å) and 6 Cu (2 at 2.58 and 4 at 2.62 Å) [anticuboctahedron]", "Cu2": "8 Cu at 2.49 to 2.62 Å and 4 Rh at 2.57 to 2.64 Å [anticuboctahedron]", "Cu3": "3 Rh (1 at 2.55, 1 at 2.59 and 1 at 2.61 Å) and 9 Cu at 2.56 to 2.62 Å [anticuboctahedron]"}, "lowest_mixture_of_other_formulas": [{"formula": "Cu", "share_of_atoms": 0.714}, {"formula": "Rh", "share_of_atoms": 0.286}], "energy_above_that_mixture_meV_per_atom": 61}, "structure": {"cell": {"a": 11.435, "b": 4.451, "c": 6.752, "beta": 93.27}, "sites": [["Rh", "8f", 0.0727, 0.171, 0.1088], ["Cu", "4e", 0, 0.6667, 0.25], ["Cu", "8f", 0.147, 0.334, 0.4664], ["Cu", "8f", 0.2147, 0.1704, 0.8192]], "relaxed_in": "r²SCAN", "before_relaxation": {"source": "a calculated one from the Alexandria database", "space_group": "C2/c", "cell": {"a": 11.577, "b": 4.527, "c": 6.822, "beta": 93.08}, "sites": [["Rh", "8f", 0.0729, 0.1683, 0.1084], ["Cu", "4e", 0, 0.6642, 0.25], ["Cu", "8f", 0.1464, 0.3361, 0.4662], ["Cu", "8f", 0.2149, 0.1682, 0.8195]]}}, "notes_on_the_results": {"notes": ["No lower state came from starting with parallel or opposed spins. The first, coarse run had moments, which died in the relaxation."]}, "run_times": {"relaxation_and_ground_state": ["The learned potential PET-MAD, first guess at the structure, which DFT may not use (14 atoms): 20 s on 4 vCPUs (AMD EPYC).", "r²SCAN single point, 2 runs (14 atoms, spin-polarised): 3 s (60 k-points) and 3 s (192 k-points, light settings) on one H100 GPU.", "r²SCAN single point, 5 runs (14 atoms, 192 k-points, light settings): from 26 s to 2.1 min (spin-polarised) on 4 vCPUs (Intel Xeon), summing to 5.9 min.", "r²SCAN single point, 4 runs: from 16 s (14 atoms, 192 k-points, spin-polarised, light settings) to 70 s (28 atoms, 96 k-points, spin-polarised, light settings) on 16 vCPUs (AMD EPYC), summing to 2.9 min.", "r²SCAN relaxation (14 atoms, 240 k-points, spin-polarised, 6 steps): 6 s on one H100 GPU.", "r²SCAN relaxation (14 atoms, 240 k-points, spin-polarised, 6 steps): 5.2 min on 4 vCPUs (Intel Xeon 6975P-C).", "r²SCAN single point with band energies (14 atoms, 288 k-points, bands at 353 k-points): 31 s on 16 vCPUs (AMD EPYC).", "Together these used 1.7 vCPU-hours and 12 s of an H100."]}}